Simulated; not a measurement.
{"film": "Ru", "face": "Ru(10-11)", "precursor": "Ru(dmpd)2", "co_reactants": ["O2"], "abbreviations": {"dmpd": "2,4-dimethylpentadienyl, C7H11", "Hdmpd": "2,4-dimethyl-1,3-pentadiene, C7H12"}, "about": "A calculated cycle of thermal atomic layer deposition (ALD), in growth on one face of the film itself, so it says nothing of nucleation on another material. Its values are calculated, and use a measurement only where they say so. The precursor and the process may never have been tried, and volatility wasn't calculated. * marks an adsorbed species, (g) a gas and (s) a solid. Formulas show which atoms are joined, and no multiple bonds.", "caveat": "In rev-vdW-DF2's tests of this slab with Cl, CO and an adatom, a finer k-mesh than the energies' moved an energy of adsorption by up to 0.02 eV (1.0%), a wider cell (where the site was the same) by 0.008 eV (0.4%), and more held layers by 0.09 eV (4.8%), where the percentages are of those energies' mean size.", "series": ["Thermal ALD on Ru(10-11) with O2, in which the metal's precursor changes", "Thermal ALD on Ru(10-11) from Ru(dmpd)2, in which the co-reactant changes", "Thermal ALD from Ru(dmpd)2 and O2, in which the film or its face changes"], "conditions": "Ru(dmpd)2 at 10 Pa for 2 s, then O2 at 100 Pa for 10 s, each followed by 5 s in vacuum.", "method": {"slab": "The slab was cut from the crystal at rev-vdW-DF2's lattice (a = 2.711, c = 4.276 Å), and is 6.5 Å thick, with its lowest 50% of atoms held. In rev-vdW-DF2 its surface energy is 10% above that of the lowest face that was tried, (0001).", "dft": "Plane-wave PAW DFT in our DFT code. Each adsorbed fragment and each step was calculated alone on a slab about 11 to 14 Å wide. Learned potentials proposed poses and paths, and rev-vdW-DF2 gave the structures and the adsorbates' harmonic vibrations. r²SCAN+rVV10, optB88-vdW and RPBE are single points on those. optB88-vdW is close kin to rev-vdW-DF2, so their agreement shows little. RPBE has no dispersion, and can leave a molecule unbound on those structures, which acts as a false barrier to its landing, so its kinetics means little for bulky precursors.", "network": "The steps were listed by rule: the loss of each ligand, the scissions of small fragments, chosen transfers of H and of ligands, and the ways to volatile products. A step outside that list may be faster. A metal complex or silane that any of our cycles doses is taken only in the pose in which it lands, even where a step makes it on the face. Some have a form that is lower by 0.2 to about 2 eV, so such a step can be far too slow. A larger ligand breaks down only by the one or two routes that a rough search with the learned potential PET-MAD found easiest, and takes H in one order. That choice matters: for one Ru precursor, adding other cycles' carbon fragments cut the growth 7 to 600 times, and the precursor's own deposition thousands of times.", "rates": "Harmonic transition-state theory, on the adsorbates' own modes less a saddle's lowest, with those under 50 cm⁻¹ raised to that, and ideal gases with their full entropy. There's no tunnelling, and equivalent paths count once. Diffusion and a molecule's landing in its adsorbed state are assumed to have no barrier. An atom joins or leaves a solid, with no barrier, as a bare adatom. On a flat face a lone one usually lies well above the solid, so the last ligand may leave more easily at a real step or island. A metal atom can also do so with one of the face's O, as at a kink, and in a further run with one halogen. Either can give etching, which may or may not be real. Where DFT's layers of a compound film's own elements, or of Al or Zn, gather into islands, atoms also pass straight between those and the solids, which can speed etching as well as growth, though a step's values are a lone adatom's. Other atoms first have to leave theirs.", "simulation": "Our own mean-field rate equations, with 15 sites a nm² and nothing fitted to measurements, ran from the clean face for up to 100 cycles. Residues can go on building up for thousands, so even a growth that isn't marked as still changing may later fall, or stop. By-products never return, one with a metal, Si or B but no C or H leaves no faster than its vapour pressure in that functional allows (where it isn't also a reactant, and the calculated solids and 100 Pa of O2 can make it up; RPBE's is often many powers of ten above the others', and can give false etching), and the face keeps its structure. In a cycle, residues stay on top and block the face, and a solid that their chemical potentials favour is only noted. The precursor was also run by itself, on the steps that all its cycles on this face share, and once more with its metal's carbides, nitrides, oxides and phosphides free to grow and one atomic layer of the film within reach. Any carbon of its own can also become graphite, with no barrier, in a third such run, and in no other. In those three its own O, and its N except on a nitride, are crowded as its other fragments are. No other solid has a surface of its own, so the model can miss the growth of an oxide that ends a real window. The cycles ended sooner only where they repeated exactly, or were very slow to integrate. Any others are marked as still changing if their deposit varied by over 5% plus 0.005 atoms a nm² in the last 30, unless they swing. A swing's mean can depend on the time steps. Bare foreign adatoms that are under 1e-20 a site name no solid, unless the face also holds islands of them, or bare carbon chains.", "crowding": "A fragment's binding weakens as in DFT's layers of it, or of one with the same two or more atoms other than H, and steeply beyond the densest, which a small cell can make too sharp for a large ligand. Any other, and NH3, is raised by the layer's spreading pressure times its van der Waals footprint, and if it's volatile by at most its binding. Any attraction in DFT's layers is left out, unless single atoms gather into islands. A gas with a calculated vapour pressure counts as volatile above 1e-4 Pa, a sharp switch that can itself start or stop the growth. Only this cycle's own layers lend their curves, so another cycle on this face may crowd the same fragment differently. A molecule that may lie on top of the layer takes almost no room, so one that evaporates slowly can pile up past a layer. A metal complex's saddle is raised as its reactants are, and any other by the mean of its two sides. There are no hydrogen bonds between unlike species, so NH3 and H2O are hindered too much. In 5678 of our rev-vdW-DF2 calculations of a fragment or a saddle in a layer of another, made after this rule was chosen, the mean rise was 0.52 eV, and 0.80 eV by this rule, whose mean error was 0.50 eV (77% of the rises' mean size). 40% of those layers were of O, CO, Cl or F, and 75% on pure metals. A full layer can jam, since a step's products need their whole size in it, which can give a false lack of growth. Growth can be very sensitive to those sizes: making one residue 7% smaller cut one cycle's a hundredfold, and giving fragments that differ only in H their own sizes, in place of one, moved some onsets by over 200 K, in several functionals alike. The model also assumes that H crowds only H, that bare metal atoms crowd only each other, that a co-reactant's own O, N, halogen, Si, B, Al or Zn species crowd only each other (but for O beside a halide or oxide precursor), and that all the rest crowd each other. In DFT's layers those groups do crowd each other. The assumption stands in for a real layer's defects and for reactions on top of it, so the groups' amounts can add up to more than a real face holds. One further run has a single group. Where a layer was calculated in two cells, and its lone fragment binds more strongly in the wider one than in the narrower, that gain is left out, as is any smaller repulsion. Here an adsorbed metal atom with two or more O and nothing else is crowded as those O are, since by its footprint it would take the place of a layer of O. DFT's few cells of such oxides among O crowd them less than that, so their escape may be underestimated."}, "checks_against_measurements": ["This model missed our pass mark against published processes (70% of each outcome right, and temperatures within 50 K, better than guessing their median and 75% in order). So did an earlier version, whose cases guided its changes. It ran at its own doses, on flat faces, and is fitted to no case, but wasn't built blind to any. Growth counted, self-limited or not, at any temperature that the paper tried, unless one foreign solid stayed favoured. The figures are rev-vdW-DF2's. Its new cases are too few for a pass. Of 6 processes that grew the metal, it grew it in 3, but all of those are just old cases with one more dose. In 6 that grew an oxide or a nitride, it grew no metal, but nothing else either. For 7 precursors, its temperatures of decomposition were a mean 219 K from the published ones (42% of the absolute temperature; +162 K with its sign), or 120 K (23%; +40 K) if their carbon can become graphite, against 85 K for guessing their median. Many of the published ones are only upper bounds, and one is disputed. On the old cases, which are no test of the changes, it grew the metal in 19 of the 24 that did (RPBE in 4, and rev-vdW-DF2 in 2 if every adsorbate crowds every other), and wrongly in 3 of the 11 that didn't. It was off by 78 K (16%; +58 K) in 18 lowest reported temperatures of growth, against 47 K for guessing, and by 267 K (50%; +255 K) in 8 of decomposition, or 126 K (24%; +37 K) with graphite, against 86 K. Temperatures outside 50 to 650 °C count as those ends, and without graphite 9 of the 15 precursors didn't decompose below 650 °C. Most of the processes that grew the metal burn the ligands of Ru, Rh or Ir, and none confirms the model's growth from a chloride, or of a silicide or an aluminide.", "The model also missed our pass mark on published processes for Co, Cu, Ni, Pt, W and four nitrides, with no silicide or aluminide among them. They were listed beforehand, but the model was then changed after runs on closely related cycles, and a few weren't calculated. In rev-vdW-DF2 it grew the metal in 13 of 15 that did (7 if every adsorbate crowds every other, and 4 in RPBE), though two of those were only a Cu precursor's own decomposition. The count stayed at 13 until more of nitrogen's steps were added, which made it 14, but that came after these results had been seen, so the gain is no test. It grew the metal in just 2 of 12 more that had been set aside as poorer tests. It grew a conducting nitride in 2 of 10 that did, and only from 450 °C. Of 28 that gave an oxide, another nitride or nothing, it wrongly grew the conductor in 11 (4 with that crowding), and nothing in 14. With O₂ or O₃ as the only co-reactant, all 12 processes of Co, Cu, Ni and W really gave oxides, but it gave the metal in 7. It was off by a mean 122 K (23% of the absolute temperature; +89 K with its sign) in 11 lowest reported temperatures of growth, most of all on the nitrides, against 79 K for guessing their median. In 11 temperatures of decomposition, many only bounds and none on Cu or Ni, it was off by 264 K (51%; +264 K), or 135 K (26%; +84 K) with graphite, against 66 K. Those figures count as 650 °C the 2 that didn't grow below that, and the 7 that didn't decompose (1 with graphite).", "Against the tabulated enthalpies of 26 whole reactions of 12 precursors (halides, carbonyls and RuO₄), for each molecule of precursor, the mean absolute error was 1.57 eV (47% of the mean size) in rev-vdW-DF2, 1.59 (47%) in r²SCAN+rVV10, 1.94 (57%) in optB88-vdW and 1.76 (52%) in RPBE. Every one was too far uphill in every method, so the methods' spread doesn't show this error. VASP repeated three of them in all but RPBE, and was a further 0.05 to 0.36 eV uphill (2% to 13% of the error). In rev-vdW-DF2, 93 differences between them of over 0.3 eV (5.1 on average) were 15% off, and 95% had the right sign. So rev-vdW-DF2 missed our pass mark (0.5 eV and 15%). For 3 that burn two precursors' ligands, the mean absolute error was 5.53 eV (8.9% of the mean size) in rev-vdW-DF2, 4.46 (7.1%) in r²SCAN+rVV10, 5.67 (9.1%) in optB88-vdW and 4.88 (7.8%) in RPBE. So rev-vdW-DF2 missed our pass mark (the same).", "Against 15 barriers of small molecules on Ru, Rh, Ir and NiAl, derived from measurements (three are those of functionals that match molecular beams, one of them RPBE), the mean absolute error was 0.41 eV (46% of the mean size) in rev-vdW-DF2, 0.50 (55%) in r²SCAN+rVV10, 0.35 (39%) in optB88-vdW and 0.16 (18%) in RPBE. On average rev-vdW-DF2 put the 7 from the gas 0.56 eV (77%) too low, the 5 splittings on the surface 0.29 eV (31%) too low and the 3 recombinations 0.28 eV (22%) too high. In rev-vdW-DF2, 29 differences between them of over 0.2 eV (0.87 on average) were 58% off, and 86% had the right sign. So rev-vdW-DF2 missed our pass mark (0.2 eV and 25%, with differences under 50% off and 85% right in sign). RPBE met it. Trends between faces are barely tested. No measured case had a halogen, a precursor or a large ligand, or was on Mo or a silicide.", "Against 9 binding energies of H, O and small molecules on Ru, Rh and Ir, derived from measurements, the mean absolute error was 0.33 eV (29% of the mean size) in rev-vdW-DF2, 0.49 (43%) in r²SCAN+rVV10, 0.33 (29%) in optB88-vdW and 0.29 (25%) in RPBE. In rev-vdW-DF2, all of them were too strong. RPBE's error is mostly that of NH₃ and two alkanes, which it binds too weakly or not at all. In rev-vdW-DF2, 7 differences between them of over 0.2 eV (0.61 on average) were 25% off, and 100% had the right sign. So rev-vdW-DF2 missed our pass mark (0.2 eV and 25%, with differences under 50% off and 85% right in sign). Trends between faces are barely tested. No measured case had a halogen, a precursor or a large ligand, or was on Mo or a compound."], "this_network": {"fragments": 74, "steps": {"with a saddle": 126, "with no saddle on their lowest proposed path": 2, "with an estimated top": 5}, "layers": 11}, "how_steps_are_given": "Each functional's list is the reaction energy and the barrier (electronic, in eV), and log10 of the rate constant per second at 200, 300 and 400 °C. All are for the bare face, and count from reactants that lie apart, so crowding changes them. A rate is the constant times each reactant's coverage, and a landing's is for one site at its dose's pressure. The bonds and the prefactor are rev-vdW-DF2's, and the prefactor goes with the electronic barrier at 300 °C. The lists of fastest steps rank only scissions, chosen transfers and desorption, and not additions or most other reverse steps, which may be faster.", "cycle": {"simulation": "rev-vdW-DF2's at 300 °C", "outcome": "self-limited growth", "its last cycle's balance for each Ru atom, to two figures, without traces but with side reactions, which an endless supply of gas can make huge": "Ru(dmpd)2(g) + 12 O2(g) → Ru(s) + 8 CO2(g) + 6 CO(g) + 9.3 H2(g) + 1.7 H2O(g)", "route": "One closed route along that cycle's net flows, for one unit of Ru. Others run beside it, so its net reaction needn't be the balance.", "net": {"reaction": "Ru(dmpd)2(g) + 11 O2(g) → Ru(s) + 8 CO2(g) + 6 CO(g) + 11 H2(g)", "electronic energy, and free energy at 200, 300 and 400 °C with each gas at 1 bar, in eV": {"rev-vdW-DF2": [-35.02, -45.26, -46.96, -48.69], "r²SCAN+rVV10": [-33.25, -43.5, -45.2, -46.93], "optB88-vdW": [-35.65, -45.9, -47.6, -49.33], "RPBE": [-35.71, -45.95, -47.66, -49.38]}, "agreement": "The functionals agree on the sign at 300 °C, where they differ by up to 2.46 eV, or 5% of its mean size.", "by_other_methods": {"about": "Enthalpy at 298 K, partly from measurement. The gases and the solid's free atoms are in each method, in Gaussians, with rev-vdW-DF2's vibrations. The atoms condense by their elements' measured enthalpies of sublimation (CRC Handbook, 2000), and a compound forms from its elements in rev-vdW-DF2. It has no spin–orbit coupling, whose lowering of a heavy atom would put deposition further downhill. No rate or simulation uses it. Against the tabulated enthalpies of 12 reductions of gaseous halides and oxides by H₂, the mean absolute error was 0.46 eV (20% of the mean size) in ωB97M-V, 0.55 (23%) in ωB97M(2) and 0.35 (15%) in CCSD(T). So ωB97M-V missed our pass mark (0.5 eV and 15%). On the 26 reactions by which the slabs' methods were checked, the mean absolute error was 0.72 eV (21% of the mean size) in ωB97M-V, 0.85 (25%) in ωB97M(2) and 0.32 (9.4%) in CCSD(T). On the 3 that burn ligands, the mean absolute error was 1.68 eV (2.7% of the mean size) in ωB97M-V, 1.68 (2.7%) in ωB97M(2) and 0.32 (2.1%) in CCSD(T) (on the 1 that gave a value). No scored case had Rh or Ir.", "enthalpy_at_25_°C_eV": {"CCSD(T)": -40.75, "ωB97M-V": -40.02, "ωB97M(2)": -39.65}}}, "doses": [{"dose": "Ru(dmpd)2", "sum": "Ru(dmpd)2(g) + 6 O* → Ru(s) + 6 CO(g) + 11 H2(g) + 8 C*", "steps": [{"step": "Ru(dmpd)2(g) → Ru(dmpd)2*", "rev-vdW-DF2": [-1.82, 0.0, 3.7, 3.6, 3.6], "r²SCAN+rVV10": [-2.33, 0.0, 3.7, 3.6, 3.6], "optB88-vdW": [-1.81, 0.0, 3.7, 3.6, 3.6], "RPBE": [0.68, 0.68, -8.0, -6.7, -5.8]}, {"step": "Ru(dmpd)2* → Ru(dmpd)* + dmpd*", "note": "Its top isn't a converged saddle, but is held where a learned potential's was.", "rev-vdW-DF2": [-3.9, 0.19, 11.2, 11.5, 11.7], "r²SCAN+rVV10": [-4.23, 0.12, 11.9, 12.1, 12.2], "optB88-vdW": [-3.63, 0.23, 10.7, 11.1, 11.3], "RPBE": [-2.94, 9.6, 10.1, 10.5], "log10_prefactor": 13.1}, {"step": "Ru(dmpd)* → Ru* + dmpd*", "note": "Its lowest proposed path had no saddle. Any further barrier is the height of a pose on that path over the lowest one.", "rev-vdW-DF2": [-0.09, 9.2, 9.9, 10.4], "r²SCAN+rVV10": [-0.05, 0.47, 8.6, 9.4, 9.9], "optB88-vdW": [0.02, 0.47, 8.7, 9.4, 10.0], "RPBE": [0.01, 0.58, 7.5, 8.4, 9.1], "log10_prefactor": 13.5}, {"step": "dmpd* → CH3C(CH2)CC(CH2)CH3* + H*", "times": "2", "rev-vdW-DF2": [0.29, 11.2, 11.5, 11.8], "r²SCAN+rVV10": [-0.45, 0.31, 10.9, 11.4, 11.7], "optB88-vdW": [-0.39, 10.7, 11.2, 11.5], "RPBE": [-0.42, 0.33, 10.8, 11.2, 11.6], "bonds_at_the_saddle": "C–H 1.63 Å", "log10_prefactor": 14.1}, {"step": "CH3C(CH2)CC(CH2)CH3* → CH3C(CH)CC(CH2)CH3* + H*", "times": "2", "rev-vdW-DF2": [-0.51, 0.24, 11.6, 11.9, 12.2], "r²SCAN+rVV10": [-0.66, 0.24, 11.6, 11.9, 12.1], "optB88-vdW": [-0.36, 0.27, 11.3, 11.7, 11.9], "RPBE": [-0.45, 0.27, 11.3, 11.7, 11.9], "bonds_at_the_saddle": "C–H 1.58 Å", "log10_prefactor": 14.0}, {"step": "CH3C(CH)CC(CH2)CH3* → CH3C(CH)CC(CH)CH3* + H*", "times": "2", "rev-vdW-DF2": [-0.42, 0.43, 10.0, 10.7, 11.1], "r²SCAN+rVV10": [-0.48, 0.47, 9.6, 10.3, 10.8], "optB88-vdW": [-0.37, 0.46, 9.7, 10.4, 10.9], "RPBE": [0.5, 9.3, 10.1, 10.6], "bonds_at_the_saddle": "C–H 1.54 Å", "log10_prefactor": 14.5}, {"step": "CH3C(CH)CC(CH)CH3* → CH3C(C)CC(CH)CH3* + H*", "times": "2", "rev-vdW-DF2": [-0.3, 0.63, 8.2, 9.1, 9.8], "r²SCAN+rVV10": [7.8, 8.8, 9.5], "optB88-vdW": [-0.24, 7.7, 8.8, 9.5], "RPBE": [-0.24, 0.7, 7.4, 8.5, 9.3], "bonds_at_the_saddle": "C–H 1.66 Å", "log10_prefactor": 14.7}, {"step": "CH3C(C)CC(CH)CH3* → CH3C(C)CH* + CH3CC*", "times": "2", "rev-vdW-DF2": [-0.5, 0.79, 5.6, 7.0, 8.0], "r²SCAN+rVV10": [-0.58, 0.81, 5.4, 6.8, 7.8], "optB88-vdW": [0.89, 4.6, 6.1, 7.2], "RPBE": [-0.58, 0.91, 4.3, 5.9, 7.1], "bonds_at_the_saddle": "C–C 1.92 Å", "log10_prefactor": 13.9}, {"step": "CH3C(C)CH* → CH3CC* + CH*", "times": "2", "rev-vdW-DF2": [-0.68, 0.59, 7.0, 8.0, 8.8], "r²SCAN+rVV10": [-0.74, 0.63, 6.6, 7.7, 8.5], "optB88-vdW": [-0.68, 0.64, 6.5, 7.6, 8.4], "RPBE": [-0.66, 0.66, 6.3, 7.4, 8.2], "bonds_at_the_saddle": "C–C 1.84 Å", "log10_prefactor": 13.2}, {"step": "CH3CC* → CH3C* + C*", "times": "4", "rev-vdW-DF2": [-0.88, 0.58, 7.5, 8.5, 9.3], "r²SCAN+rVV10": [-1.04, 0.55, 7.8, 8.8, 9.5], "optB88-vdW": [-0.75, 0.69, 6.4, 7.6, 8.5], "RPBE": [-0.71, 6.7, 7.8, 8.7], "bonds_at_the_saddle": "C–C 1.88 Å", "log10_prefactor": 13.7}, {"step": "CH3C* → CH2C* + H*", "times": "4", "rev-vdW-DF2": [0.04, 0.61, 7.1, 8.0, 8.7], "r²SCAN+rVV10": [-0.03, 0.6, 7.2, 8.1, 8.8], "optB88-vdW": [0.12, 6.4, 7.5, 8.2], "RPBE": [0.21, 0.72, 5.9, 7.1, 7.9], "bonds_at_the_saddle": "C–H 1.66 Å", "log10_prefactor": 13.4}, {"step": "CH2C* → CHC* + H*", "times": "4", "rev-vdW-DF2": [-0.31, 0.39, 10.2, 10.7, 11.1], "r²SCAN+rVV10": [0.37, 10.4, 10.9, 11.2], "optB88-vdW": [-0.2, 0.46, 9.4, 10.0, 10.5], "RPBE": [-0.21, 0.46, 9.4, 10.1, 10.5], "bonds_at_the_saddle": "C–H 1.52 Å", "log10_prefactor": 14.1}, {"step": "Ru* → Ru(s)", "reaction_energy_eV": {"rev-vdW-DF2": -0.82, "r²SCAN+rVV10": -0.86, "optB88-vdW": -0.75, "RPBE": -0.7}}, {"step": "CHC* → C2* + H*", "times": "6", "rev-vdW-DF2": [0.4, 1.44, -0.4, 2.0, 3.7], "r²SCAN+rVV10": [0.31, 1.44, -0.4, 2.0, 3.7], "optB88-vdW": [0.47, 1.51, -1.2, 1.3, 3.1], "RPBE": [0.49, 1.49, -1.0, 1.5, 3.3], "bonds_at_the_saddle": "C–H 1.46 Å", "log10_prefactor": 14.6}, {"step": "C2* + O* → CCO*", "times": "6", "rev-vdW-DF2": [0.18, 1.66, -4.6, -1.5, 0.6], "r²SCAN+rVV10": [0.36, 1.82, -6.3, -2.9, -0.6], "optB88-vdW": [0.07, 1.6, -3.9, -1.0, 1.1], "RPBE": [-0.18, 1.67, -4.7, -1.6, 0.6], "bonds_at_the_saddle": "C–O 1.85 Å", "log10_prefactor": 13.1}, {"step": "CCO* → CO* + C*", "times": "6", "rev-vdW-DF2": [-0.98, 0.49, 8.1, 8.9, 9.5], "r²SCAN+rVV10": [-1.14, 0.44, 8.6, 9.3, 9.8], "optB88-vdW": [-0.84, 0.61, 6.8, 7.8, 8.6], "RPBE": [-0.78, 0.59, 7.0, 8.0, 8.7], "bonds_at_the_saddle": "C–C 1.67 Å", "log10_prefactor": 13.2}, {"step": "CO* → CO(g)", "times": "6", "rev-vdW-DF2": [2.19, 2.19, -6.9, -2.9, -0.2], "r²SCAN+rVV10": [2.37, 2.37, -8.8, -4.5, -1.5], "optB88-vdW": [2.07, 2.07, -5.6, -1.8, 0.7], "RPBE": [1.63, 1.63, -0.9, 2.0, 4.0], "log10_prefactor": 16.3}, {"step": "CH* + C* → CHC*", "times": "2", "rev-vdW-DF2": [1.05, 1.58, -3.8, -0.8, 1.3], "r²SCAN+rVV10": [1.2, 1.72, -5.2, -2.0, 0.2], "optB88-vdW": [0.97, 1.55, -3.5, -0.6, 1.4], "RPBE": [0.96, 1.52, -3.1, -0.3, 1.7], "bonds_at_the_saddle": "C–C 1.92 Å", "log10_prefactor": 13.1}, {"step": "2 H* → H2*, with no saddle by assumption", "times": "11", "note": "Many starts of H2* fell apart as they relaxed on the learned potential PET-MAD, so the simulation lets it split and rejoin with no saddle, beside any path that has one. DFT didn't test that.", "reaction_energy_eV": {"rev-vdW-DF2": 0.81, "r²SCAN+rVV10": 0.92, "optB88-vdW": 0.74, "RPBE": 0.74}}, {"step": "H2* → H2(g)", "times": "11", "rev-vdW-DF2": [0.53, 0.53, 9.0, 9.9, 10.5], "r²SCAN+rVV10": [0.68, 0.68, 7.4, 8.6, 9.4], "optB88-vdW": [0.47, 0.47, 9.6, 10.4, 10.9], "RPBE": [0.32, 0.32, 11.3, 11.8, 12.1], "log10_prefactor": 14.6}]}, {"dose": "O2", "sum": "11 O2(g) + 8 C* → 8 CO2(g) + 6 O*", "steps": [{"step": "O2(g) → O2*", "times": "11", "rev-vdW-DF2": [-2.42, 0.0, 5.2, 5.1, 5.1], "r²SCAN+rVV10": [-2.37, 0.0, 5.2, 5.1, 5.1], "optB88-vdW": [-2.47, 0.0, 5.2, 5.1, 5.1], "RPBE": [-1.76, 0.0, 5.2, 5.1, 5.1]}, {"step": "O2* → 2 O*, with no saddle by assumption", "times": "11", "note": "Many starts of O2* fell apart as they relaxed on the learned potential PET-MAD, so the simulation lets it split and rejoin with no saddle, beside any path that has one. DFT didn't test that.", "reaction_energy_eV": {"rev-vdW-DF2": -3.86, "r²SCAN+rVV10": -4.11, "optB88-vdW": -3.81, "RPBE": -3.61}}, {"step": "C* + O* → CO*", "times": "8", "rev-vdW-DF2": [0.78, 2.29, -10.9, -6.7, -3.7], "r²SCAN+rVV10": [0.95, 2.45, -12.6, -8.1, -4.9], "optB88-vdW": [0.69, 2.28, -10.8, -6.6, -3.6], "RPBE": [0.52, 2.25, -10.5, -6.4, -3.4], "bonds_at_the_saddle": "C–O 1.76 Å", "log10_prefactor": 13.4}, {"step": "CO* + O* → CO2*", "times": "8", "rev-vdW-DF2": [1.28, 1.52, -3.3, -0.5, 1.5], "r²SCAN+rVV10": [1.24, 1.58, -4.0, -1.0, 1.0], "optB88-vdW": [1.27, 1.46, -2.7, 0.1, 2.0], "RPBE": [1.4, 1.51, -3.2, -0.4, 1.6], "bonds_at_the_saddle": "C–O 1.68 Å", "log10_prefactor": 12.9}, {"step": "CO2* → CO2(g)", "times": "8", "rev-vdW-DF2": [0.86, 0.86, 7.4, 9.0, 10.1], "r²SCAN+rVV10": [1.14, 1.14, 4.4, 6.5, 8.0], "optB88-vdW": [0.79, 0.79, 8.1, 9.6, 10.6], "RPBE": [-0.15, 0.0, 13.0, 13.1, 13.1], "log10_prefactor": 16.5}]}]}, "competing_reactions": {"fastest_steps_of_each_reactant_and_ligand": {"Ru(dmpd)2*": [{"step": "Ru(dmpd)2* → Ru(dmpd)* + dmpd*", "values": "as above"}, {"step": "Ru(dmpd)2* + H* → Ru(dmpd)* + Hdmpd*", "note": "Its top isn't a converged saddle, but is held where a learned potential's was.", "rev-vdW-DF2": [-3.29, 9.3, 9.9, 10.3], "r²SCAN+rVV10": [-3.5, 0.3, 9.7, 10.2, 10.6], "optB88-vdW": [-3.22, 0.36, 9.1, 9.7, 10.1], "RPBE": [-2.6, 0.53, 7.2, 8.1, 8.8], "log10_prefactor": 12.8}, {"step": "Ru(dmpd)2* + O* → Ru(dmpd)* + CH3C(CH2)CHC(CH3)CH2O*", "note": "Its top isn't a converged saddle, but is held where a learned potential's was.", "rev-vdW-DF2": [-2.71, 6.6, 7.7, 8.4], "r²SCAN+rVV10": [-2.99, 0.65, 6.8, 7.8, 8.5], "optB88-vdW": [-2.5, 0.69, 6.4, 7.5, 8.3], "RPBE": [-1.79, 0.88, 4.3, 5.8, 6.8], "log10_prefactor": 13.5}, {"step": "Ru(dmpd)2* → Ru(dmpd)2(g)", "rev-vdW-DF2": [1.82, 1.82, -2.0, 1.4, 3.8], "r²SCAN+rVV10": [2.33, 2.33, -7.4, -3.0, 0.0], "optB88-vdW": [1.81, 1.81, -1.9, 1.5, 3.9], "RPBE": [-0.68, 0.0, 13.0, 13.1, 13.1], "log10_prefactor": 17.4}], "O2*": [{"step": "O2* → 2 O*", "note": "Its lowest proposed path had no saddle. Any further barrier is the height of a pose on that path over the lowest one.", "rev-vdW-DF2": [-3.86, 0.0, 13.0, 13.1, 13.1], "r²SCAN+rVV10": [-4.11, 0.0, 13.0, 13.1, 13.1], "optB88-vdW": [-3.81, 0.0, 13.0, 13.1, 13.1], "RPBE": [-3.61, 0.0, 13.0, 13.1, 13.1], "log10_prefactor": 13.1}, {"step": "O2* → O2(g)", "rev-vdW-DF2": [2.42, 2.42, -9.1, -4.7, -1.7], "r²SCAN+rVV10": [2.37, 2.37, -8.6, -4.3, -1.3], "optB88-vdW": [2.47, 2.47, -9.6, -5.1, -2.0], "RPBE": [1.76, 1.76, -2.1, 1.1, 3.3], "log10_prefactor": 16.6}], "dmpd*": [{"step": "dmpd* → CH3C(CH2)CC(CH2)CH3* + H*", "values": "as above"}, {"step": "dmpd* + O* → CH3C(CH2)CC(CH2)CH3* + OH*", "rev-vdW-DF2": [0.18, 1.39, -0.3, 2.1, 3.8], "r²SCAN+rVV10": [0.16, 1.48, -1.2, 1.3, 3.2], "optB88-vdW": [0.16, 1.41, -0.4, 2.0, 3.7], "RPBE": [0.18, 1.43, -0.7, 1.8, 3.5], "bonds_at_the_saddle": "C–H 1.45 Å, H–O 1.34 Å", "log10_prefactor": 14.4}]}, "the_precursor_alone": {"about": "One dose and purge of the precursor on the clean face at 400 °C, in rev-vdW-DF2's simulation.", "gases_given_off_less_taken_up_per_nm2": {"H2(g)": 7.4}, "left_on_each_nm2": {"C*": 3.3, "C2*": 3.1}, "one_of_its_routes": "Ru(dmpd)2(g) → Ru(s) + 11 H2(g) + 4 C2* + 6 C*", "steps": [{"step": "Ru(dmpd)2(g) → Ru(dmpd)2*", "values": "as above"}, {"step": "Ru(dmpd)2* → Ru(dmpd)* + dmpd*", "values": "as above"}, {"step": "Ru(dmpd)* → Ru* + dmpd*", "values": "as above"}, {"step": "dmpd* → CH3C(CH2)CC(CH2)CH3* + H*", "times": "2", "values": "as above"}, {"step": "CH3C(CH2)CC(CH2)CH3* → CH3C(CH)CC(CH2)CH3* + H*", "times": "2", "values": "as above"}, {"step": "CH3C(CH)CC(CH2)CH3* → CH3C(CH)CC(CH)CH3* + H*", "times": "2", "values": "as above"}, {"step": "CH3C(CH)CC(CH)CH3* → CH3C(C)CC(CH)CH3* + H*", "times": "2", "values": "as above"}, {"step": "CH3C(C)CC(CH)CH3* → CH3C(C)CH* + CH3CC*", "times": "2", "values": "as above"}, {"step": "CH3C(C)CH* → CH3CC* + CH*", "times": "2", "values": "as above"}, {"step": "CH3CC* → CH3C* + C*", "times": "4", "values": "as above"}, {"step": "CH3C* → CH2C* + H*", "times": "4", "values": "as above"}, {"step": "CH2C* → CHC* + H*", "times": "4", "values": "as above"}, {"step": "CHC* → C2* + H*", "times": "4", "values": "as above"}, {"step": "CH* → C* + H*", "times": "2", "rev-vdW-DF2": [-0.12, 0.9, 5.1, 6.6, 7.6], "r²SCAN+rVV10": [-0.23, 0.88, 5.3, 6.8, 7.8], "optB88-vdW": [-0.03, 1.01, 4.0, 5.7, 6.8], "RPBE": [-0.03, 0.97, 4.4, 6.0, 7.1], "bonds_at_the_saddle": "C–H 1.47 Å", "log10_prefactor": 14.5}, {"step": "2 H* → H2*, with no saddle by assumption", "times": "11", "values": "as above"}, {"step": "H2* → H2(g)", "times": "11", "values": "as above"}, {"step": "Ru* → Ru(s)", "values": "as above"}]}, "by_thermodynamics": {"about": "Each reactant's most favourable overall reaction by itself or with the film, whatever its rate, among the calculated solids and this network's gases, by rev-vdW-DF2's free energy at 300 °C.", "Ru(dmpd)2": {"reaction": "Ru(dmpd)2(g) → Ru(s) + 17/2 C(s) + 11/2 CH4(g)", "electronic energy, and free energy at 200, 300 and 400 °C with each gas at 1 bar, in eV": {"rev-vdW-DF2": [-5.66, -8.75, -9.32, -9.88], "r²SCAN+rVV10": [-5.77, -8.85, -9.43, -9.98], "optB88-vdW": [-5.76, -8.85, -9.42, -9.97], "RPBE": [-5.35, -8.43, -9.01, -9.56]}, "agreement": "The functionals agree on the sign at 300 °C, where they differ by up to 0.42 eV, or 5% of its mean size."}, "O2": {"reaction": "Ru(s) + O2(g) → RuO2(s)", "electronic energy, and free energy at 200, 300 and 400 °C with each gas at 1 bar, in eV": {"rev-vdW-DF2": [-3.52, -2.56, -2.37, -2.18], "r²SCAN+rVV10": [-3.73, -2.77, -2.58, -2.4], "optB88-vdW": [-3.79, -2.83, -2.64, -2.45], "RPBE": [-2.5, -1.54, -1.35, -1.16]}, "agreement": "The functionals agree on the sign at 300 °C, where they differ by up to 1.29 eV, or 58% of its mean size."}}, "decomposition_in_the_gas": {"method": "Single points in Gaussian bases in our DFT code, on PBE0-D3(BJ) structures, for the single steps that a search with the learned potential OrbMol-v2 found likeliest. Saddles have transition-state theory's rates, and bonds that break without one a ceiling, from rejoining at every collision. The rates are for 10 Pa of the vapour in 100 Pa of N2, and are forward ones alone, so less is lost where the products rejoin. Surfaces, chains and routes of several steps aren't counted, and can be far faster. Against 5 measured rates of silanes' and aluminium alkyls' eliminations at high pressure, the rates were off by a mean factor of 18.1 in ωB97M-V, 19.8 in PBE0-D3(BJ) and 86.0 in r²SCAN-D4. As free-energy barriers, in ωB97M-V, 8 differences between them of over 0.2 eV (0.68 on average) were 29% off, and 100% had the right sign. So ωB97M-V missed our pass mark (tenfold, with differences under 50% off and 85% right in sign). No transition metal's rate was checked, nor the slowing at low pressure. These rates aren't in the simulation.", "Ru(dmpd)2": {"fastest_at_400_°C": "Ru(dmpd)2 → Ru(CH3C(CH2)CHC(CH2)CH2) + Hdmpd", "log10 of a ceiling on the calculated channels' forward rate per second at 200, 300 and 400 °C": {"ωB97M-V": [-21.6, -14.0, -8.7], "PBE0-D3(BJ)": [-21.3, -13.8, -8.5], "r²SCAN-D4": [-21.9, -14.2, -8.9], "ωB97M(2)": [-26.0, -18.2, -12.5], "CCSD(T)": [-24.2, -16.2, -10.5]}}, "O2": {"fastest_at_400_°C": "O2 → 2 O", "log10 of a ceiling on the calculated channels' forward rate per second at 200, 300 and 400 °C": {"ωB97M-V": [-48.3, -38.7, -32.0], "PBE0-D3(BJ)": [-49.1, -39.4, -32.5], "r²SCAN-D4": [-51.4, -41.2, -34.1], "ωB97M(2)": [-47.9, -38.4, -31.7], "CCSD(T)": [-45.8, -36.6, -30.2]}}}}, "simulated_growth": {"about": "Simulated every 25 °C. Growth is the metal's atoms a nm² in the last cycle, and counts from 0.15. It's unlimited, as in chemical vapour deposition, if it's over 30 or if a dose of the precursor by itself still deposits over a quarter as much after 200 to 1,900 s of it, on the shared steps, which lack any traps or routes that this cycle's add. That deposit may then still be changing, by tenfold or more. What one reactant deposits otherwise is named at about that share, and etching is a net loss of the metal. Such rates assume an endless supply of gas. Self-limited growth needn't be saturated, since the cycle may clear the residues that stop a reactant by itself. A window is where growth is self-limited, the metal's share of the deposit is within 9 at.% of the film's, the precursor doesn't go on depositing with its residues, and no foreign solid is named. One is named only if it's favoured at the end of every dose (in unlimited growth, of the precursor's), among the elements and the incomplete set of compounds, nearly all binary, that were calculated. The face also has to hold over one atom a nm² of each of its foreign elements, even if only in whole ligands, so a solid may be favoured within a window too. Of several, the one that gains most for each of its atoms is named, though another may be more stable. All four functionals put every checked deposition from a halide, a carbonyl or RuO4 too far uphill, by about half of its enthalpy's mean size, so a lack of growth, or etching, may be false even where they agree.", "doubt": "The precursor's carbon has no sink in the model's main runs, so any that stays shuts the face, and limits the growth by assumption. A lack of deposition by the precursor alone, or a window's upper end, is therefore no sign that it's stable. In the other limit, if its carbon can also become graphite with no barrier, which may be too easy, the precursor alone first goes on depositing at 125 °C in rev-vdW-DF2. Only bare C atoms and chains become graphite, so any other fragments can jam the face, and delay that by over 100 K. RuO3 leaves as fast as its vapour pressure in the model allows at 625 to 650 °C in r²SCAN+rVV10. That rate is an upper bound, and the pressure can be several powers of ten off, so any etching, onset or end of growth there is unsure. Up to 400 °C the film is etched as RuO4 in only some functionals (325 to 400 °C in RPBE), so that may be their error. Near or below the simulated amounts of O*, DFT's layers rebuild the face or react, so their saturation is unsure, and a real face may go on reacting. Whether rev-vdW-DF2 has a window rests on which adsorbates are assumed to crowd each other.", "rev-vdW-DF2": {"outcomes": {"50 to 150 °C": "no growth of Ru, with solid RuO2 favoured", "175 to 600 °C": "self-limited growth", "625 to 650 °C": "etching"}, "°C": [100, 150, 200, 250, 300, 350, 400], "Ru in a cycle": [0, 0, 1.2, 0.99, 0.96, 0.99, 1.1], "Ru from the precursor alone, with no sink for its carbon": [0, 0, 0, 0, 0, 0, 0], "Ru from the precursor alone, if its residues can form solids, and its carbon graphite, with no barrier": [0, 1.6, 660, 5300, 4200, 1500, 520], "C left in broken ligands by its first dose": [19, 20, 14, 11, 9.4, 9.2, 9.4], "at_150_°C_where_the_cycles_give_no_growth": {"left_on_each_nm2": {"O*": 15, "RuO(dmpd)*": 1.9, "CH3CO*": 0.11}}}, "r²SCAN+rVV10": {"outcomes": {"50 to 175 °C": "no growth of Ru, with solid RuO2 favoured", "200 °C": "self-limited growth, with solid RuO2 favoured", "225 to 650 °C": "self-limited growth"}, "°C": [100, 150, 200, 250, 300, 350, 400], "Ru in a cycle": [0, 0, 1.2, 1.5, 1.4, 1.6, 1.6], "Ru from the precursor alone, with no sink for its carbon": [0, 0, 0, 0, 0, 0, 0], "Ru from the precursor alone, if its residues can form solids, and its carbon graphite, with no barrier": [0, 1.4, 1.5, 470, 12000, 28000, 15000], "C left in broken ligands by its first dose": [19, 20, 21, 18, 15, 14, 13], "at_175_°C_where_the_cycles_give_no_growth": {"left_on_each_nm2": {"O*": 15, "RuO(dmpd)*": 2.0}}}, "optB88-vdW": {"outcomes": {"50 to 150 °C": "no growth of Ru, with solid RuO2 favoured", "175 to 600 °C": "self-limited growth", "625 to 650 °C": "etching"}, "°C": [100, 150, 200, 250, 300, 350, 400], "Ru in a cycle": [0, 0, 1.2, 1.0, 0.92, 0.94, 1.0], "Ru from the precursor alone, with no sink for its carbon": [0, 0, 0, 0, 0, 0, 0], "Ru from the precursor alone, if its residues can form solids, and its carbon graphite, with no barrier": [0, 1.4, 59, 2500, 28000, 50000, 26000], "C left in broken ligands by its first dose": [19, 18, 15, 11, 8.6, 7.7, 7.6], "at_150_°C_where_the_cycles_give_no_growth": {"left_on_each_nm2": {"O*": 15, "RuO(dmpd)*": 1.9, "CH3CO*": 0.22, "CH3CC*": 0.098}}}, "RPBE": {"outcomes": {"50 to 250 °C": "no growth of Ru, with solid RuO2 favoured", "275 to 650 °C": "etching"}, "°C": [100, 150, 200, 250, 300, 350, 400], "Ru in a cycle": [0, 0, 0, -0.0056, -0.25, -0.37, -0.65], "Ru from the precursor alone, with no sink for its carbon": [0, 0, 0, 0, 0, 0, 0], "Ru from the precursor alone, if its residues can form solids, and its carbon graphite, with no barrier": [0, 0, 0, 0, 0, 0, 0], "C left in broken ligands by its first dose": [0, 0, 0, 0, 0, 0, 0], "at_250_°C_where_the_cycles_give_no_growth": {"left_on_each_nm2": {"O*": 10}}}, "rev-vdW-DF2, if every adsorbate crowds every other": {"50 to 200 °C": "no growth of Ru, with solid C favoured", "225 to 475 °C": "no growth of Ru, with solid RuO2 favoured", "500 °C": "etching, with solid RuO2 favoured", "525 to 650 °C": "etching"}}, "one_simulated_cycle": {"about": "Cycle 3 of rev-vdW-DF2's simulation at 300 °C, on each nm². Only the largest amounts are given.", "doses": [{"dose": "Ru(dmpd)2", "gases_given_off_less_taken_up": {"H2(g)": 8.9, "CO(g)": 5.7, "CO2(g)": 1.9, "H2O(g)": 1.6, "Ru(dmpd)2(g)": -0.96}, "left_after_its_purge": {"C*": 5.1, "O*": 1.7, "CCO*": 0.27, "C2*": 0.086}}, {"dose": "O2", "gases_given_off_less_taken_up": {"O2(g)": -11, "CO2(g)": 5.8, "H2O(g)": 0.017}, "left_after_its_purge": {"O*": 13}}]}, "simulated_window_up_to_400_°C": {"rev-vdW-DF2": "175 to 400 °C", "r²SCAN+rVV10": "225 to 400 °C", "optB88-vdW": "175 to 400 °C", "RPBE": "none", "agreement": "The functionals disagree on whether there is one.", "rev-vdW-DF2, if every adsorbate crowds every other": "none", "what the precursor's own deposition leaves of each window if its carbon can also become graphite with no barrier": {"rev-vdW-DF2": "none", "r²SCAN+rVV10": "none", "optB88-vdW": "none"}, "caveat": "Within rev-vdW-DF2's window, a long dose of the precursor by itself favours solid C. It might go on decomposing on that solid, which the model can't show, so a real window may end far lower.", "solids_within_a_cycle": "At 300 °C rev-vdW-DF2 favours solid C after Ru(dmpd)2, by 0.62 eV an atom; and RuO2 after O2, by 0.68 eV an atom. The model keeps such atoms on top, for another dose to remove, so a real film may be less pure, or that solid.", "self-limited growth, without the window's other conditions": {"rev-vdW-DF2": "175 to 400 °C", "r²SCAN+rVV10": "200 to 400 °C", "optB88-vdW": "175 to 400 °C", "RPBE": "none"}}}